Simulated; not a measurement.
{"formula": "Mo3Mn", "space_group": "Pm-3n", "property": "magnetocrystalline anisotropy and orbital moments", "method": {"name": "r²SCAN with spin–orbit coupling, by second variation with a local stand-in for r²SCAN's exchange–correlation kernel in the spins' response", "program": "dft", "known_error": "We haven't tested its orbital moments against measurements."}, "notes": ["In the calculated order, spins are opposed in half of the Mn–Mn pairs at 4.27 Å and in all at 4.93 Å. The real crystal's pattern can be another.", "Orbital moments are means over a site's atoms, within atomic spheres, in second variation, and positive where parallel to the atom's spin.", "The finest k-mesh has 216 points, with 136 empty bands and a smearing of 0.1 eV.", "The remaining notes are on the crystal's structure and ground state.", "r²SCAN can give a metal moments that are too large, or that the real one lacks, and can choose the wrong order."], "structure": {"cell": {"a": 4.932}, "sites": [["Mo", "6c", 0.25, 0, 0.5], ["Mn", "2a", 0, 0, 0]], "relaxed_in": "r²SCAN", "starting_structure": "a calculated one from the Alexandria database"}, "values": {"anisotropy_constant_MJ_per_m3": null, "orbital_moments_μB": {"spins along a": {"Mn": 0.016}}}, "ground_state": {"method": "r²SCAN", "program": "dft", "energy_above_hull_meV_per_atom": 64, "magnetic_order": "antiferromagnetic"}, "notes_on_the_results": {"notes": ["Spin–orbit coupling is added to the collinear state by second variation. In r²SCAN the spin moments within atomic spheres are Mn ±3.13 μB.", "The crystal and its order are cubic, so to second order in the coupling no direction is favoured. The fourth-order constant that is left isn't calculated. In a metal it is usually some hundredths of a MJ/m³, but can be much more where an atom has a large orbital moment."]}, "run_times": {"this_property": ["r²SCAN single point with force-theorem magnetic anisotropy (16 atoms, 6×6×6 k-mesh, spin-polarised): 58 s on 16 vCPUs (Intel Xeon)."]}}